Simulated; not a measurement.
{"formula": "Sr3Ag9Al2", "space_group": "Immm", "property": "optical response and colour of a metal", "method": {"name": "r²SCAN", "program": "dft", "known_error": "In our tests on 21 metals, its reflectance near 633 nm missed the measured one by 4 percentage points in the median, but by 19 to 28 in copper, TiN and AuAl₂, and in an earlier test by 38 in VN."}, "notes": ["The spectrum is that of independent particles, without local fields or spin–orbit coupling. The free electrons' damping isn't calculated, but taken as 0.1 eV. The transitions between bands are smeared by 0.1 eV, and their lifetimes, which would smooth peaks and dips, are left out.", "A reflectance is a flat surface's at normal incidence, and the colour is that of its mirror reflection in daylight. They and ε are means over polarisations. The film is free-standing and has that mean ε, and the sunlight is AM1.5G. The sphere is far smaller than the wavelength, and a value for a range is a mean over photon energy.", "r²SCAN puts the filled d bands of Ag too high, so any transitions from them begin too low, in a true metal by some tenths of an eV.", "The lowest plasmon is taken as the first energy at which ε₁ rises through zero with an ε₂ under 2, or under 5 if that zero is sharp. The strongest peak of energy loss can lie far higher. Over 8 eV ε₁ often grazes zero, so the plasmon can be many eV wide, and another zero could have counted. Its energy hasn't been tested against measurement."], "structure": {"cell": {"a": 4.628, "b": 10.166, "c": 13.355}, "sites": [["Sr", "2a", 0, 0, 0], ["Sr", "4i", 0, 0, 0.3044], ["Ag", "2d", 0.5, 0, 0.5], ["Ag", "8l", 0, 0.2804, 0.1193], ["Ag", "8l", 0, 0.3577, 0.3308], ["Al", "4h", 0, 0.2145, 0.5]], "relaxed_in": "r²SCAN", "starting_structure": "a calculated one from the Alexandria database"}, "values": {"unscreened_plasma_energy_of_free_electrons_eV": 4.25, "least_unscreened_plasma_energy_over_polarisations_eV": 3.59, "polarisation_of_plasmon_and_onset": "along a", "lowest_plasmon_eV": 8.18, "interband_onset_eV": null, "reflectance_percent": {"450 nm": 72, "550 nm": 75, "633 nm": 74, "650 nm": 74}, "permittivity_at_633_nm": {"ε1": -14, "ε2": 13}, "interband_ε2": {"0.5 eV": 106, "0.75 eV": 66, "1 eV": 45, "1.25 eV": 24, "1.5 eV": 18, "2 eV": 12, "3 eV": 3.5, "5 eV": 4.4}, "plasmonic_quality_−ε1/ε2_at_633_nm": 1.1, "colour_CIELAB": {"L*": 89, "a*": -1, "b*": 2, "C*": 2}, "sunlight_absorbed_by_an_opaque_piece_percent": 25, "daylight_through_a_10_nm_film_percent": 35, "width_of_hyperbolic_range_eV": 0.0, "absorption_of_a_small_sphere_in_water_um2_per_um3": {"400 to 700 nm": 27, "700 to 1350 nm": 3.8}, "mean_interband_ε2_from_800_to_2500_nm": 48}, "ground_state": {"method": "r²SCAN", "program": "dft", "energy_above_hull_meV_per_atom": 73, "magnetic_order": "none"}, "notes_on_the_results": {"notes": ["The free electrons' plasma energy is 4.25 eV (5.2 along a, 3.6 along b and 3.7 along c). The plasmon is given for light polarised along a, where the crystal conducts best. That polarisation's ε₁ first rises through zero at 4.30 eV, but with an ε₂ of 2.7 that is too damped to count as a plasmon. With such a loss a zero counts only if its width is under a fifth of its energy, and this one's width is 2.58 eV. The lowest zero that is sharp, or has little loss, is the plasmon at 8.18 eV. By axis, the lowest plasmons are: none under 8 eV (a zero at 4.30 eV is too damped) along a, none under 8 eV (a zero at 4.05 eV is too damped) along b and 4.00 eV along c.", "Up to 8 eV, the mean ε₂ of the transitions between bands has a local peak of 4.4 at 5.0 eV. For light polarised along a, the ε₂ of the transitions between bands is already over 1 at 0.3 eV, the lowest energy that is looked at, so no onset is given. A clear window, in which it stays under 1 just above the plasmon, is looked for only where the plasmon lies under 5 eV.", "At 633 nm, depending on the polarisation, it reflects 76% along a, 69% along b and 76% along c, a contrast of 7 points.", "Between 0.5 and 5 eV, a small sphere of it in water absorbs with its most prominent peak at 3.51 eV, where its cross-section for each volume is 148 μm² per μm³ and ε is −2.9 + 2.1i. The sphere's plasmon needs ε₁ near −3.5 and a small ε₂.", "From 5.00 eV to 5.68 eV, ε₁ is negative for one polarisation and positive for another, and that is the widest of several such stretches. But to count as hyperbolic it has to be larger in size than ε₂ in both, and no such range is 0.05 eV wide. Within that stretch it comes nearest at 5.44 eV, where ε is 0.80 + 3.8i along a, −0.58 + 3.5i along b and −1.4 + 4.3i along c."]}, "run_times": {"this_property": ["r²SCAN single point with independent-particle optics (14 atoms, 288 k-points, 144-point k-mesh for the optics, 210 bands, k·p interpolation between the k-points): 51 s on 16 vCPUs (AMD EPYC)."]}}